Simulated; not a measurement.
{"formula": "CaNbO4", "space_group": "P-1", "property": "lattice thermal conductivity", "of": {"temperature_K": 600}, "method": {"name": "the phonons' Boltzmann equation by relaxation times, with three-phonon and isotope scattering, and wave-like tunnelling between branches, on forces from r²SCAN", "program": "The DFT code and phono3py 4.13, with our own scripts for the force constants", "known_error": "In our tests near 300 K, some in PBEsol, crystals that were too anharmonic for this method or had imaginary modes came out at 0.3 to 4 times the measured value."}, "notes": ["The crystal is taken as perfectly ordered, and any mixing of its elements on one kind of site, as in a solid solution, would usually lower the conductivity, and greatly if their masses differ widely.", "Wavevectors q are in the reciprocal axes of the conventional cell.", "The remaining notes are on the crystal's structure and ground state.", "In a wide-gap oxide of Ti, V, Nb, Ta, Mo or W, the gap in r²SCAN is typically 0 to 15% below the measured edge of absorption, by our tests."], "caution": "Some of these results are doubtful; see the notes after them.", "structure": {"cell": {"a": 5.289, "b": 5.408, "c": 6.408, "alpha": 70.84, "beta": 78.31, "gamma": 83.44}, "sites": [["Ca", "2i", 0.2029, 0.4249, 0.235], ["Nb", "2i", 0.2723, 0.0827, 0.8496], ["O", "2i", 0.0158, 0.8058, 0.9269], ["O", "2i", 0.1766, 0.3476, 0.6175], ["O", "2i", 0.4873, 0.0544, 0.3848], ["O", "2i", 0.4966, 0.7532, 0.041]], "relaxed_in": "r²SCAN", "starting_structure": "a calculated one from the Alexandria database"}, "values": {"conductivity_W_per_m_K": null}, "ground_state": {"method": "r²SCAN", "program": "dft", "energy_above_hull_meV_per_atom": 67, "magnetic_order": "none"}, "notes_on_the_results": {"notes": ["The conductivity isn't settled, since the fitted force constants give imaginary phonons, among them one of 5i cm⁻¹ at q = (0, 0, 1/6) (in the Brillouin zone of P-1), with 48% of its kinetic energy on Nb, 32% on O and 19% on Ca, which may be the fit's error or a real instability.", "With the imaginary modes simply left out, phono3py gives 2.7 W/(m K) at 600 K, as a mean over directions, with principal values from 2.1 to 3.2. That is by relaxation times and tunnelling, and without four-phonon scattering. It may be far off, and counts as no value. In our test in DFT, five real crystals with modes of up to 110i cm⁻¹ came out at 0.3 to 1.9 times their measured conductivities.", "A separate calculation of its harmonic spectrum, by frozen waves, found no imaginary mode at its own wavevectors."]}, "run_times": {"this_property": ["Drawing of randomly displaced supercells: 2 s on 4 vCPUs (Intel Xeon).", "r²SCAN single point, 38 runs: from 8 s (60 atoms, 6 k-points) to 15 s (60 atoms, 12 k-points) on 16 vCPUs (AMD EPYC), summing to 6.7 min.", "r²SCAN single point, 108 runs: from 8 s (36 atoms, 4 k-points) to 26 s (48 atoms, 2×2×2 k-mesh) on 4 vCPUs (AMD EPYC), summing to 31 min.", "r²SCAN DFPT permittivity and Born charges with their ground state (12 atoms, 60 k-points, further k-points of its own for the field's response): 11 s on 16 vCPUs (AMD EPYC).", "phono3py, harmonic phonons, after a fit of force constants to given forces (12 atoms, 729 q-points): 2.1 min on 16 vCPUs (AMD EPYC).", "phono3py, phonon Boltzmann transport by relaxation times with three-phonon scattering, after a fit of force constants to given forces (12 atoms, 729 q-points): 6.2 min on 16 vCPUs (AMD EPYC).", "Together these used 6.1 vCPU-hours."]}}